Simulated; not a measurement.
{"formula": "CoGeTe", "space_group": "Pbca", "property": "Bader charges", "method": {"name": "r²SCAN, with Bader's analysis of the density", "program": "our DFT code", "known_error": "In our tests on over 100 crystals, our DFT code's and VASP's mean charges of an element differed by 0.01 e in the median, and by about 0.3 e at most, in perchlorates, where our DFT code's match a calculation with all the electrons."}, "notes": ["A Bader charge is not an oxidation state: in a salt it's usually smaller, and in an alloy it also counts how the atoms share the space.", "Our own script averages the atoms' charges, and gives any maximum of the density on a bond between two like atoms of a non-metal or metalloid to those atoms.", "The values leave out spin–orbit coupling."], "caution": "The crystal's structure or ground state is in some doubt; see the notes after the results.", "values": {"mean_charges_e": {"Co": -0.05, "Ge": 0.22, "Te": -0.17}, "mean_basin_volumes_Å3": {"Co": 12.4, "Ge": 16.5, "Te": 24.4}}, "structure": {"cell": {"a": 6.168, "b": 6.208, "c": 11.128}, "sites": [["Co", "8c", 0, 0.1105, 0.1108], ["Ge", "8c", 0.1631, 0.2256, 0.9315], ["Te", "8c", 0.1184, 0.0093, 0.6755]], "relaxed_in": "r²SCAN", "starting_structure": "a calculated one from the Materials Project"}, "ground_state": {"method": "r²SCAN", "program": "our DFT code", "energy_above_hull_meV_per_atom": 18, "magnetic_order": "none"}, "notes_on_the_results": {"notes": ["The remaining notes are on the crystal's structure and ground state.", "The ground state's band edges weren't searched for again with spin–orbit coupling, so its gap with that may be too wide.", "In r²SCAN, a gap as narrow as this crystal's is often half the real one, or less."]}, "run_times": {"this_property": ["Our DFT code, r²SCAN single point with Bader charges (24 atoms, 90 k-points): 71 s on 16 vCPUs (Intel Xeon)."]}}